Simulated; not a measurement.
{"formula": "Mg6PdAu", "space_group": "I4/mmm", "property": "orbital make-up of the electronic states", "method": {"name": "r²SCAN, with Löwdin's projections of the states", "program": "our DFT code", "known_error": "In our tests on 61 crystals, our DFT code and VASP agreed within 0.05 eV on a centre and 1 point on a share nine times in ten, but another choice of orbitals often changes a share by 10 to 60% of itself, and typically moves a centre by 0.1 eV, or by 0.3 for an early metal's d and 0.7 for a metal's p."}, "notes": ["Our DFT code projects the states on free atoms' orbitals, made orthogonal by Löwdin's method, and our own script averages over energy, so counts and shares are approximate.", "A shell's centre is the mean energy of the middle 80% of its filled states, over all its element's atoms, and its marks are the means around their 10% and 90% points. Its count includes its share of the bonds, so a formally empty shell has one too.", "Energies are from the Fermi level, and states are counted down to −12 eV. A shell may have gaps between its marks, so its centre is a mean and needn't be a level. Weight in a distant band can pull a mark far out, and the centre too.", "Densities of states are of both spins, and are converged to about 5%, except beside narrow peaks and in dips. Those at the Fermi level are averaged over about 0.1 eV, so beside a steep edge they take in its tail.", "These states are calculated without spin–orbit coupling, which would split Au 5d."], "caution": "Some of these results are doubtful; see the notes after them.", "values": {"filled_shells": {"Pd 4d": {"electrons_per_atom": 9.7, "centre_eV": -3.12, "lower_mark_eV": -4.1, "upper_mark_eV": -2.1}, "Au 5d": {"electrons_per_atom": 9.8, "centre_eV": -5.32, "lower_mark_eV": -5.7, "upper_mark_eV": -4.2}}, "states_at_the_fermi_level_per_eV_per_atom": 0.28, "mean_states_per_eV_per_atom_in_ranges_from_the_fermi_level": {"−1.5 to 0 eV": 0.35, "−0.3 to 0 eV": 0.29, "0 to 0.3 eV": 0.28, "0 to 1.5 eV": 0.3}, "shares_at_the_fermi_level_percent": {"Pd 4d": 5, "Au 5d": 2, "the rest": 94}, "states_at_the_fermi_level_per_eV_per_atom_of_its_element": {"Pd 4d": 0.11, "Au 5d": 0.035}}, "structure": {"cell": {"a": 4.707, "c": 13.873}, "sites": [["Mg", "4e", 0, 0, 0.2474], ["Mg", "8g", 0, 0.5, 0.1067], ["Pd", "2a", 0, 0, 0], ["Au", "2b", 0, 0, 0.5]], "relaxed_in": "r²SCAN", "starting_structure": "a calculated one from the Alexandria database"}, "ground_state": {"method": "r²SCAN", "program": "our DFT code", "energy_above_hull_meV_per_atom": 70, "magnetic_order": "none"}, "notes_on_the_results": {"notes": ["Within 1.5 eV of the Fermi level the density of states, per eV and atom and averaged over about 0.1 eV, is highest (0.41) at the upper end of that range. Within 1.5 eV of the Fermi level it is lowest (0.25) at +1.00 eV.", "The rest of the states lies in shells that aren't named, such as most elements' outer s, or in no orbital, as between the atoms. At the Fermi level it is so large that the named shells are a poor description. Most metals' empty p shells aren't projected on, so their neighbours' counts and shares take in part of that weight."]}, "run_times": {"this_property": ["Our DFT code, r²SCAN single point with density of states (8 atoms, 8×8×8 k-mesh, 15×15×15 k-mesh for the density of states): 12 s on 16 vCPUs (AMD EPYC)."]}}